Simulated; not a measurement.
{"material": "amorphous Zr₇₉Ba₂₁ oxide", "nominal_atomic_percent": {"Ba": 7.53, "O": 64.16, "Zr": 28.32}, "how_its_cells_were_made": "The learned potential PET-MAD-S 1.6 cooled 6 melts of about 99 atoms (starting temperature 3900 to 4200 K) at 85 to 93 K/ps, with its pressure corrected to DFT's, to 45% of their starting temperature, and then to 300 K in a few ps. VASP, in r²SCAN+rVV10 without spin, then relaxed each glass's atoms and volume at 0 K. Springs kept the hot anions from pairing. So fast a quench leaves more disorder than a real glass has, and the composition may really crystallise or unmix.", "cell": "Number 1 of 6. One cell's values scatter about the glass's.", "atoms_in_the_cell": {"Ba": 7, "O": 63, "Zr": 28}, "structure": {"method": "A learned potential's quench, last relaxed in r²SCAN+rVV10 by our DFT code.", "cubic_cell_side_angstrom": 11.23, "positions_angstrom": {"Ba": [[10.33, 9.67, 3.69], [0.39, 6.3, 7.24], [10.53, 3.91, 2.63], [3.31, 3.0, 7.17], [1.34, 10.4, 8.12], [6.58, 6.34, 8.41], [2.53, 4.53, 3.74]], "O": [[5.7, 10.82, 4.61], [1.45, 7.81, 3.08], [0.56, 7.2, 0.3], [7.46, 4.36, 7.01], [0.5, 8.54, 5.96], [7.37, 0.97, 9.4], [0.57, 3.14, 4.73], [6.73, 5.14, 1.47], [3.17, 1.85, 4.73], [4.3, 3.0, 2.3], [6.96, 10.46, 1.39], [2.32, 1.01, 0.16], [4.36, 6.15, 2.91], [4.4, 8.58, 4.34], [6.2, 7.83, 1.61], [8.31, 0.24, 3.89], [1.94, 4.57, 1.24], [10.33, 1.11, 2.51], [2.49, 6.62, 9.07], [7.0, 5.88, 4.22], [3.06, 9.88, 6.23], [4.58, 8.52, 8.06], [11.1, 5.12, 9.94], [1.64, 10.46, 3.91], [0.64, 10.14, 1.26], [5.53, 7.38, 10.52], [6.05, 10.92, 7.23], [8.96, 7.09, 6.9], [5.49, 2.47, 8.17], [9.91, 10.69, 8.19], [8.33, 9.56, 6.03], [9.34, 6.97, 3.72], [6.1, 7.59, 6.08], [0.3, 3.3, 7.48], [3.84, 9.2, 1.58], [2.89, 6.66, 5.48], [4.52, 4.41, 0.14], [7.87, 8.79, 9.4], [0.2, 1.04, 9.8], [6.32, 2.08, 5.16], [8.65, 8.13, 0.75], [11.14, 0.75, 5.55], [4.88, 1.62, 11.12], [9.4, 2.81, 9.21], [9.0, 3.48, 4.75], [6.6, 1.98, 2.48], [2.59, 9.54, 10.52], [8.25, 2.73, 0.9], [10.8, 2.94, 0.21], [3.12, 6.97, 0.36], [9.4, 5.64, 1.08], [9.43, 0.14, 0.26], [7.33, 8.63, 3.59], [4.51, 0.14, 2.35], [2.21, 3.64, 9.97], [3.42, 0.71, 8.46], [7.06, 3.81, 10.12], [10.65, 8.06, 9.0], [4.95, 4.55, 5.42], [1.53, 2.05, 2.23], [5.26, 10.16, 10.35], [8.64, 5.93, 9.8], [8.51, 1.64, 6.85]], "Zr": [[7.98, 6.75, 2.24], [1.36, 1.17, 4.09], [4.94, 6.2, 1.04], [9.35, 0.69, 9.6], [1.74, 5.64, 10.75], [5.27, 0.58, 8.94], [0.34, 3.05, 9.49], [3.73, 8.09, 9.76], [3.84, 10.96, 0.42], [2.99, 2.9, 0.69], [6.13, 3.17, 0.8], [10.36, 2.49, 5.99], [9.15, 8.88, 7.89], [6.86, 8.98, 11.18], [1.84, 8.52, 1.31], [7.41, 2.82, 8.34], [9.01, 4.18, 10.85], [2.13, 8.62, 4.86], [4.94, 1.54, 3.69], [5.54, 9.54, 2.91], [7.07, 3.98, 5.13], [7.47, 0.28, 5.67], [9.92, 7.16, 10.68], [4.94, 9.45, 6.3], [8.28, 0.85, 1.95], [4.83, 6.48, 4.82], [0.27, 0.85, 0.83], [8.01, 7.58, 5.18]]}}, "density": {"method": "The volume that VASP's r²SCAN+rVV10 gave after the learned potential's quench.", "known_error": "It was 4% from the measured density (root mean square) in 45 oxide glasses and dense films.", "g_per_cm3": 5.3}, "thermal_conductivity": {"method": "Calculated by the harmonic theory of Allen and Feldman, in r²SCAN+rVV10 without spin, by our plane-wave PAW DFT code. That relaxed the cell's atoms again at its volume, to 0.003 eV/Å, and found its force constants by perturbation theory, at 500 eV and Γ. They were interpolated to 4×4×4 wavevectors, with the long-ranged forces of the Born charges. A mode's diffusivity sums its couplings to the others by the heat flux, and we gave that sum's delta function a Gaussian's standard deviation of 1.1 meV, which is four spacings of the lower half of the modes. The modes have Bose–Einstein statistics, and the structure is frozen at every temperature. Anharmonicity, the long free paths of sound waves, any electrons' heat and a film's interfaces are left out.", "known_error": "It usually reads low, and it failed its check on films. For about 55 bulk oxide glasses at room temperature, it gave a median 0.8 of the measured value, and 0.65 to 1.1 for eight in ten. About a quarter of those were measured as diffusivities, which we multiplied by our own heat capacities. For 19 oxide and nitride films the median was 0.8 too, but that range was 0.5 to 1.6, and it predicted the changes between one laboratory's films no better than assuming none. In–Zn and In–Ga–Zn oxides read 0.45 to 0.75, and no oxide of Hf or Zr could be checked. Other temperatures are nearly unchecked, and the cold values can be much lower still, as Si₃N₄'s was at 100 K.", "at_300_k_w_per_m_k": 0.741, "along_x_y_and_z_at_300_k_w_per_m_k": [0.739, 0.726, 0.756], "by_temperature_w_per_m_k": {"100 K": 0.377, "150 K": 0.521, "200 K": 0.622, "250 K": 0.692, "300 K": 0.741, "400 K": 0.8, "500 K": 0.832, "600 K": 0.851}}, "dielectric_response": {"method": "Perturbation theory in r²SCAN+rVV10 by our DFT code, on a shifted 2×2×2 mesh, with the ions' part from the harmonic modes at Γ. One soft mode can dominate that part in a cell.", "known_error": "These weren't themselves checked against measurements. In 356 oxide cells both constants were a median 2% above those of a method in VASP, whose static constant erred by about 25% against measured oxides. That one was 1.6 to 1.8 times too high for five of nine films with much La or Zr, and only 0.4 to 0.6 of the four highest measured constants, those of Nb₂O₅, SrTa₂O₆, LaLuO₃ and a bismuth borate.", "electronic_dielectric_constant": 4.21, "static_dielectric_constant": 19.0, "mean_born_charges_e": {"Ba": 2.84, "O": -2.52, "Zr": 4.95}}, "run_times": ["r²SCAN+rVV10 relaxation, perturbation theory with a field and Allen–Feldman sums in our DFT code (98 atoms): 532 s on 16 vCPUs (AMD EPYC)."]}